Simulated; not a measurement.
{"formula": "Ca4AsNSe", "space_group": "I4mm", "property": "refractive index and optical absorption", "method": {"name": "r²SCAN by independent particles, moved to HSE06's gap, without excitons, local fields, phonons or spin–orbit coupling", "program": "dft", "known_error": "In our tests on 54 crystals with direct gaps over 1.2 eV, it missed the refractive index measured below the gap by 3% on average, while Abbe numbers were about a quarter too high, and absorption near the edge was often only half the measured."}, "notes": ["The onsets share the error of HSE06's gap. In our tests on 150 semiconductors to which it gave 1 to 4 eV, HSE06 missed the measured gap by 0.3 eV on average, and was up to about 1 eV too narrow in ionic ones.", "Coordinates of k are in the reciprocal axes of the conventional cell.", "The remaining notes are on the crystal's structure and ground state.", "The gap in r²SCAN is typically 20 to 30% too narrow, by our tests."], "caution": "Some of these results are doubtful; see the notes after them.", "structure": {"cell": {"a": 4.637, "c": 15.121}, "sites": [["Ca", "2a", 0, 0, 0], ["Ca", "2a", 0, 0, 0.3279], ["Ca", "4b", 0, 0.5, 0.1597], ["As", "2a", 0, 0, 0.5237], ["N", "2a", 0, 0, 0.1725], ["Se", "2a", 0, 0, 0.8047]], "relaxed_in": "r²SCAN", "starting_structure": "a calculated one from the Alexandria database"}, "values": {"refractive_index_at_long_wavelengths": 2.48, "electronic_permittivity": 6.15, "refractive_index_at_589_nm": 2.8, "refractive_index_at_589_nm_by_polarisation": {"across c": 2.87, "along c": 2.65}, "birefringence_at_long_wavelengths": 0.055, "birefringence_at_589_nm": 0.215, "abbe_number": null, "onset_of_direct_absorption_at_1_per_μm_eV": 2.14, "onset_above_band_gap_eV": 0.34, "onset_of_direct_absorption_at_10_per_μm_eV": 3.01, "direct_absorption_at_589_nm_per_μm": 0.47, "efficiency_of_an_ideal_solar_cell_0.5_μm_thick_by_direct_absorption_percent": 15.0}, "ground_state": {"method": "r²SCAN", "program": "dft", "energy_above_hull_meV_per_atom": 34, "magnetic_order": "none"}, "notes_on_the_results": {"notes": ["Every transition is moved up by 0.51 eV, which makes the least direct gap 2.10 eV, as in HSE06. The band gap in HSE06 is 1.80 eV, and without phonons nothing is absorbed between the two.", "The transition across r²SCAN's least direct gap, at a point near k = (0, 0, 0.67), is weak: its Kane energy 2|p|²/m is 0.51 eV, as a mean over polarisations (0.77 across c and 0.00 along c). That is summed over the 2 transitions within about 0.03 eV of the lowest. The first transition at that point whose mean Kane energy is 1 eV or more lies 0.60 eV higher.", "Some polarisation reaches 1 per μm at 2.12 eV, and at 2.62 eV all of them do, a spread of 0.50 eV. By axis, it is first reached at 2.12 eV across c and 2.62 eV along c.", "Up to 9 eV, the mean ε₂, smoothed, has peaks of 8.7 at 4.3 eV and 5.7 at 7.5 eV.", "Light of 589 nm lies above the direct gap, so the index there is the real part of a complex one, which we haven't tested and which can change fast with the wavelength. The mean index rises by 0.2651 from 656 to 486 nm, for an Abbe number of 6.8, which doesn't count, since the crystal absorbs at or near those wavelengths.", "Sunlight (AM1.5G) offers 19.6 mA/cm² above the band gap of 1.80 eV, of which a film 500 nm thick on a mirror, with no reflection at its front, absorbs 11.0 by direct transitions. With only the radiative loss of a perfect absorber with that gap, a film's efficiency would be 15.0%. With so indirect a gap a real film also absorbs with a phonon's help, as silicon does, and could be far more efficient."]}, "run_times": {"this_property": ["HSE06 single point with band energies (7 atoms, 147 k-points, bands at 1 k-point): 36 s on 16 vCPUs (AMD EPYC).", "r²SCAN single point with independent-particle optics, 2 runs (7 atoms, 100 k-points): 14 s (1 k-point for the optics, 33 empty bands) and 2.1 min (51 empty bands) on 4 vCPUs (AMD EPYC).", "Together these used 19 vCPU-minutes."]}}